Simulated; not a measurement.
{"formula": "SbO(AsO4)", "space_group": "P2_12_12_1", "property": "elastic stiffness", "method": {"name": "r²SCAN, from the stresses under strains of about 1% with the atoms relaxed, at 0 K", "program": "dft", "known_error": "In our tests of r²SCAN on semiconductors and insulators without moments, the bulk modulus was typically 6% from the measured one (167 crystals), and the shear modulus 4%, mostly too high (57)."}, "notes": ["The constants are the independent ones, in Voigt's notation, with x along a and y in the plane of a and b.", "The first three moduli are a polycrystal's, as Hill's means of Reuss's and Voigt's bounds, and they give the sound speeds and the Debye temperature. The hydrostatic bulk modulus is a single crystal's, in the limit of zero pressure. The minimum conductivity is Cahill's estimate of what vibrations alone would carry in the same solid fully disordered, at high temperature, and isn't the crystal's.", "An elastically stable crystal can still have unstable vibrations.", "The values leave out spin–orbit coupling.", "The remaining notes are on the crystal's structure and ground state.", "The gap in r²SCAN is typically 20 to 30% too narrow, by our tests."], "caution": "The crystal's structure or ground state is in some doubt; see the notes after the results.", "structure": {"cell": {"a": 4.923, "b": 8.789, "c": 9.215}, "sites": [["Sb", "4a", 0.1171, 0.152, 0.3972], ["As", "4a", 0.1069, 0.5291, 0.7879], ["O", "4a", 0.0503, 0.5011, 0.9675], ["O", "4a", 0.0797, 0.8243, 0.0283], ["O", "4a", 0.1778, 0.6123, 0.2454], ["O", "4a", 0.1869, 0.0201, 0.8061], ["O", "4a", 0.2226, 0.706, 0.7494]], "relaxed_in": "r²SCAN", "starting_structure": "a calculated one from the Materials Project"}, "values": {"bulk_modulus_GPa": 67.2, "shear_modulus_GPa": 45.7, "young_modulus_GPa": 112, "poisson_ratio": 0.22, "elastically_stable": true, "elastic_constants_GPa": {"C11": 157, "C12": 40.9, "C13": 50.7, "C22": 76.4, "C23": 53.3, "C33": 105, "C44": 57.2, "C55": 67.2, "C66": 68.7}, "density_g_per_cm3": 4.61, "hydrostatic_bulk_modulus_GPa": 64.6, "bulk_modulus_bounds_GPa": [64.6, 69.9], "shear_modulus_bounds_GPa": [39.9, 51.6], "universal_anisotropy_index": 1.5, "bulk_over_shear_modulus": 1.47, "young_moduli_along_x_y_z_GPa": [128, 47.7, 64.4], "linear_compressibilities_along_x_y_z_per_TPa": [2.85, 9.11, 3.52], "longitudinal_sound_speed_km_per_s": 5.27, "transverse_sound_speed_km_per_s": 3.15, "mean_sound_speed_km_per_s": 3.49, "debye_temperature_K": 428, "minimum_lattice_thermal_conductivity_W_per_m_K": 1.1}, "ground_state": {"method": "r²SCAN", "program": "dft", "energy_above_hull_meV_per_atom": 0, "magnetic_order": "none"}, "notes_on_the_results": {"notes": ["The remaining notes are on the crystal's structure and ground state.", "Only estimates put some other structures of this formula higher, so one may still be lower. They rest partly on a stored DFT result in the DFT code's r²SCAN+rVV10, shifted by a fit to the scale of the DFT code's r²SCAN, and partly on a structure that a learned potential relaxed, and DFT didn't."]}, "run_times": {"this_property": ["r²SCAN relaxation in a fixed cell for the elastic constants, 7 runs (28 atoms, 54 k-points): from 27 s (2 steps) to 51 s (6 steps) on 16 vCPUs (AMD EPYC), summing to 5.3 min."]}}